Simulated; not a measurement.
{"formula": "Y2Fe2Sn2C", "space_group": "C2/m", "property": "magnetic moments under pressure", "method": {"name": "r²SCAN, from cells of slightly less and more volume with the shape and atoms relaxed, at 0 K", "program": "dft", "known_error": "In our tests of r²SCAN on three strongly magnetic metals, the net moment's fall with pressure was within 12% of the measured one in two of them, but three times too small in YFe₂, and in 29 crystals whose d ln m/d ln V was 1 or more, another meta-GGA found no magnetic order in half, and typically differed by a factor of two in the rest."}, "notes": ["The values leave out spin–orbit coupling.", "The remaining notes are on the crystal's structure and ground state.", "r²SCAN puts the magnetic metals Cr, Fe and Co too low in energy beside many of their compounds, so one that has been made can seem unstable, most of all where that element is among its competing phases.", "r²SCAN can give a metal moments that are too large, or that the real one lacks, and can choose the wrong order."], "values": {"log_moment_slope_with_log_volume": 0.64, "hydrostatic_bulk_modulus_GPa": 89.5}, "structure": {"cell": {"a": 11.308, "b": 3.797, "c": 7.549, "beta": 124.13}, "sites": [["Y", "4i", 0.4461, 0, 0.7378], ["Fe", "4i", 0.1861, 0, 0.0572], ["Sn", "4i", 0.1529, 0, 0.6693], ["C", "2a", 0, 0, 0]], "relaxed_in": "r²SCAN", "starting_structure": "a calculated one from the Alexandria database"}, "ground_state": {"method": "r²SCAN", "program": "dft", "energy_above_hull_meV_per_atom": 72, "magnetic_order": "antiferromagnetic"}, "notes_on_the_results": {"notes": ["With 2% less and more volume (steps of 0.02 in ln V), and the shape and atoms relaxed, in the same magnetic order, the pressure changes by +1.88 and −1.70 GPa, which is a bulk modulus of 89.5 GPa. Each 1% of volume changes a by 0.32%, b by 0.43% and c by 0.31%, and the angles too.", "The integral of the spin density's size, which is 0.90 μB per atom, changes by −1.34% when squeezed and by +1.23% when stretched, so d ln m/d ln V is 0.64."]}, "run_times": {"this_property": ["r²SCAN relaxation in a fixed cell, 7 runs (14 atoms, 400 k-points, spin-polarised): from 46 s (3 steps) to 2.5 min (4 steps) on 16 vCPUs, summing to 11 min."]}}